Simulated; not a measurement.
{"formula": "KMgH3", "space_group": "Pm-3m", "property": "effective masses", "method": {"name": "r²SCAN without spin–orbit coupling or phonons, as the bare bands' conductivity masses, averaged over each edge's carriers at 300 K", "program": "The DFT code and BoltzTraP2 26.3.1", "known_error": "In our tests against HSE06 with spin–orbit coupling, r²SCAN's mean masses were 8% off for the electrons of 12 semiconductors and 13% off for the holes of nine, which were mostly too light."}, "notes": ["The distance to the next band is the least at one k-point, among the states within 0.1 eV of the edge.", "The remaining notes are on the crystal's structure and ground state.", "The gap in r²SCAN is typically 20 to 30% too narrow, by our tests."], "caution": "The crystal's structure or ground state is in some doubt; see the notes after the results.", "values": {"electron_mass_mₑ": 0.38, "electron_density_of_states_mass_mₑ": 0.37, "effective_density_of_conduction_states_at_300_K_per_cm3": 5.7e+18, "conduction_bottom_at": "R", "distance_to_the_next_conduction_band_eV": 2.99, "hole_mass_mₑ": 0.76, "hole_density_of_states_mass_mₑ": 1.8, "effective_density_of_valence_states_at_300_K_per_cm3": 5.9e+19, "valence_top_at": "X", "distance_to_the_next_valence_band_eV": 1.94}, "structure": {"cell": {"a": 3.992}, "sites": [["K", "1a", 0, 0, 0], ["Mg", "1b", 0.5, 0.5, 0.5], ["H", "3c", 0, 0.5, 0.5]], "relaxed_in": "r²SCAN", "starting_structure": "a measured one from the Crystallography Open Database"}, "ground_state": {"method": "r²SCAN", "program": "dft", "energy_above_hull_meV_per_atom": 0, "magnetic_order": "none"}, "notes_on_the_results": {"notes": ["The remaining notes are on the crystal's structure and ground state.", "Learned potentials relaxed some other structures of this formula and put them higher, and DFT didn't calculate them, so one may still be lower."]}, "run_times": {"this_property": ["r²SCAN single point with band energies, 6 runs (5 atoms, 128 k-points): from 4 s (bands at 44 k-points) to 7 s (bands at 320 k-points) on 4 vCPUs (AMD EPYC), summing to 31 s.", "BoltzTraP2, band interpolation and Boltzmann transport (5 atoms, 3 bands, 239 irreducible k-points): 17 s on 4 vCPUs (AMD EPYC).", "Together these used 3.2 vCPU-minutes."]}}